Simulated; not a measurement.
{"pair": "S–Ga", "atomic_numbers": [16, 31], "series": ["Short-range repulsion between S and another atom", "Short-range repulsion between Ga and another atom"], "about": "The energy of two neutral atoms as they're pushed together, over that of the separate atoms in the same method. It sets how an ion scatters and slows in plasma etching, sputtering and implantation. Each value is that of the lowest electronic state found with the nuclei at rest. A real collision can be too fast to stay in that state, and can eject electrons, and in a solid the neighbours change the last few eV.", "method": "All-electron calculations in PySCF, spin-unrestricted, with scalar relativity (spin-free X2C), Gaussian nuclei, density fitting and no spin–orbit coupling. The basis is Dyall's uncontracted all-electron triple-zeta one, to which we added even-tempered diffuse functions, and d and f functions in its gaps. It has no counterpoise correction. Of the functionals, r²SCAN is the main one, and only ωB97M-V has a term for dispersion.", "search": "At each distance r²SCAN searched the spins and the numbers of filled σ, π, δ and φ orbitals, in the like double-zeta basis, with real orbitals and the symmetry C2v. It moved one electron at a time, tried the neighbouring distances' configurations and orbitals, and tried opposite spins on the two atoms. The other methods ranked up to twelve of its configurations within 2 eV of its lowest, in that basis. Its own lowest few and each of theirs were then run in the triple-zeta basis, where each method gives its lowest. They all start from r²SCAN's orbitals, so they can miss a state that it puts higher or lacks, as where Hartree–Fock would part the two spins further, or slide into another of the same symmetry. No solution's stability was tested, so one may be a saddle point, and too high. For each free atom, up to eight within 2 eV were run in every method. A d-block atom was also run from every high-spin filling of its s and d orbitals, and of their hybrids. Under about 100 eV, Hartree–Fock then made a like search of its own for the pair, and gives the lower of its two results. MP2 and CCSD(T) weren't run on that search's states.", "correlated_methods": "CCSD(T) is unrestricted MP2 in the triple-zeta basis, plus the difference between CCSD(T) and MP2 in the double-zeta one, without its highest empty orbitals. For the pair it's the lowest over the configurations that are lowest in r²SCAN, ωB97M-V or MP2. A run with an amplitude over 0.6 has broken down, and isn't counted, for the pair or for an atom. CCSD(T) also needs the same Hartree–Fock determinant in both bases. So under 100 eV it isn't given where a jump in the difference between their MP2 correlation energies suggests otherwise, as at about 0.2% of points. MP2 and CCSD(T) correlate the outer 35 of the 47 electrons, and are given only at distances where a gap still lies between those and the rest. In MP2 tests of four heavy pairs that freeze shallow shells, that raised the repulsion by up to 4% at 20 to 110 eV, and by up to 16% at a few eV.", "formulas": "ZBL, Kr–C and Molière aren't calculations of this pair. They're the general screened Coulomb formulas that simulators of sputtering and implantation use, with the last two on Firsov's screening length, as in SDTrimSP's manual (Mutzke et al., report IPP 2019-02).", "numerical_checks": "A sample of 89 pairs was searched again, about twice as widely. Atoms with open d shells are the hardest to search, and there is one such atom in 39 of those pairs, and two in 14. Of the sample's 1845 distances, the second search was over 0.05 eV lower at 5 (at worst by 0.08 eV, for Mg–La at 2.2 Å, or 4% of its energy of 2.11 eV), and the first at 4 (at worst by 0.12 eV, for Br–Zr at 2 Å, or 7.1% of its energy of -1.67 eV). At 24 test geometries of 12 pairs, a much finer grid, exact integrals on the same density, and dropping fewer nearly dependent functions each moved r²SCAN's repulsion by at most 0.004 eV, and at most 0.7%.", "lab_check": "This sort of pair hasn't been checked against measurements, which we have only for pairs of noble gases. Pairs of noble gases missed our check against 26 curves of 14 pairs, which were fitted to the scattering of fast beams between 1954 and 1974, and mostly come from one review (Leonas, Sov. Phys. Usp. 15, 266 (1973)). At the middles of those curves, from 0.4 to 78 eV, r²SCAN's closest approach is off by a mean 5.4% (the mark was 5%, the signed mean is +3.7% and the worst 13%), CCSD(T)'s by 5.4% and the ZBL formula's by 9.7%. In its changes between pairs, of a mean 0.61 Å, r²SCAN is off by 21% (the mark was a third), with the right sign in 219 of the 222 over 0.1 Å.", "free_atoms_in_r²SCAN": {"S": {"spin": 2, "highest_filled_level_eV": -6.39}, "Ga": {"spin": 1, "highest_filled_level_eV": -3.18}}, "energies_eV": [{"distance_Å": 0.2, "r²SCAN": 9369.4, "LDA": 9351.4, "PBE0": 9365.7, "ωB97M-V": 9370.2, "Hartree–Fock": 9376.2, "MP2": 9372.4, "CCSD(T)": 9372.2, "ZBL": 9185.4, "Kr–C": 9263.2, "Molière": 8970.0}, {"distance_Å": 0.25, "r²SCAN": 5837.3, "LDA": 5822.6, "PBE0": 5835.1, "ωB97M-V": 5838.9, "Hartree–Fock": 5845.1, "MP2": 5840.6, "CCSD(T)": 5840.3, "ZBL": 5700.1, "Kr–C": 5817.6, "Molière": 5736.7}, {"distance_Å": 0.3, "r²SCAN": 3773.5, "LDA": 3761.2, "PBE0": 3771.9, "ωB97M-V": 3775.0, "Hartree–Fock": 3780.5, "MP2": 3775.9, "CCSD(T)": 3776.0, "ZBL": 3741.4, "Kr–C": 3865.1, "Molière": 3916.0}, {"distance_Å": 0.35, "r²SCAN": 2539.0, "LDA": 2529.1, "PBE0": 2537.6, "ωB97M-V": 2540.5, "Hartree–Fock": 2543.2, "MP2": 2540.5, "CCSD(T)": 2540.5, "ZBL": 2560.0, "Kr–C": 2672.0, "Molière": 2798.6}, {"distance_Å": 0.4, "r²SCAN": 1781.6, "LDA": 1773.4, "PBE0": 1780.5, "ωB97M-V": 1783.0, "Hartree–Fock": 1785.0, "MP2": 1782.8, "CCSD(T)": 1782.7, "ZBL": 1809.4, "Kr–C": 1903.4, "Molière": 2067.2}, {"distance_Å": 0.45, "r²SCAN": 1299.1, "LDA": 1291.7, "PBE0": 1298.1, "ωB97M-V": 1300.0, "Hartree–Fock": 1302.6, "MP2": 1300.1, "CCSD(T)": 1299.9, "ZBL": 1312.8, "Kr–C": 1388.6, "Molière": 1564.4}, {"distance_Å": 0.5, "r²SCAN": 971.3, "LDA": 964.7, "PBE0": 970.7, "ωB97M-V": 972.3, "Hartree–Fock": 975.8, "MP2": 972.5, "CCSD(T)": 972.6, "ZBL": 973.3, "Kr–C": 1033.2, "Molière": 1205.5}, {"distance_Å": 0.6, "r²SCAN": 539.4, "LDA": 534.6, "PBE0": 539.4, "ωB97M-V": 540.4, "Hartree–Fock": 543.4, "MP2": 539.7, "CCSD(T)": 540.3, "ZBL": 563.0, "Kr–C": 599.8, "Molière": 743.9}, {"distance_Å": 0.7, "r²SCAN": 301.5, "LDA": 298.2, "PBE0": 301.8, "ωB97M-V": 302.4, "Hartree–Fock": 304.3, "MP2": 301.5, "CCSD(T)": 301.9, "ZBL": 343.0, "Kr–C": 366.1, "Molière": 475.4}, {"distance_Å": 0.8, "r²SCAN": 177.6, "LDA": 175.0, "PBE0": 178.1, "ωB97M-V": 178.5, "Hartree–Fock": 180.3, "MP2": 177.6, "CCSD(T)": 178.0, "ZBL": 217.2, "Kr–C": 232.2, "Molière": 311.0}, {"distance_Å": 0.9, "r²SCAN": 110.1, "LDA": 107.9, "PBE0": 110.6, "ωB97M-V": 110.9, "Hartree–Fock": 112.9, "MP2": 110.0, "CCSD(T)": 110.6, "ZBL": 141.7, "Kr–C": 151.7, "Molière": 207.0}, {"distance_Å": 1.0, "r²SCAN": 70.37, "LDA": 68.51, "PBE0": 70.87, "ωB97M-V": 71.09, "Hartree–Fock": 73.4, "MP2": 70.36, "CCSD(T)": 70.96, "ZBL": 94.64, "Kr–C": 101.5, "Molière": 139.5}, {"distance_Å": 1.1, "r²SCAN": 45.18, "LDA": 43.51, "PBE0": 45.65, "ωB97M-V": 45.81, "Hartree–Fock": 48.29, "MP2": 45.2, "CCSD(T)": 45.83, "ZBL": 64.51, "Kr–C": 69.09, "Molière": 95.04}, {"distance_Å": 1.2, "r²SCAN": 28.31, "LDA": 26.81, "PBE0": 28.75, "ωB97M-V": 28.86, "Hartree–Fock": 31.37, "MP2": 28.34, "CCSD(T)": 28.98, "ZBL": 44.75, "Kr–C": 47.72, "Molière": 65.27}, {"distance_Å": 1.3, "r²SCAN": 16.78, "LDA": 15.44, "PBE0": 17.18, "ωB97M-V": 17.26, "Hartree–Fock": 19.68, "MP2": 16.81, "CCSD(T)": 17.43, "ZBL": 31.54, "Kr–C": 33.34, "Molière": 45.15}, {"distance_Å": 1.4, "r²SCAN": 8.949, "LDA": 7.761, "PBE0": 9.313, "ωB97M-V": 9.378, "Hartree–Fock": 11.64, "MP2": 8.991, "CCSD(T)": 9.555, "ZBL": 22.54, "Kr–C": 23.51, "Molière": 31.41}, {"distance_Å": 1.5, "r²SCAN": 3.736, "LDA": 2.683, "PBE0": 4.067, "ωB97M-V": 4.124, "Hartree–Fock": 6.204, "MP2": 3.799, "CCSD(T)": 4.294, "ZBL": 16.33, "Kr–C": 16.7, "Molière": 21.97}, {"distance_Å": 1.6, "r²SCAN": 0.368, "LDA": -0.577, "PBE0": 0.667, "ωB97M-V": 0.723, "Hartree–Fock": 2.648, "MP2": 0.454, "CCSD(T)": 0.881, "ZBL": 11.97, "Kr–C": 11.93, "Molière": 15.43}, {"distance_Å": 1.8, "r²SCAN": -2.937, "LDA": -3.749, "PBE0": -2.691, "ωB97M-V": -2.63, "Hartree–Fock": -0.892, "MP2": -2.812, "CCSD(T)": -2.497, "ZBL": 6.649, "Kr–C": 6.183, "Molière": 7.702}, {"distance_Å": 2.0, "r²SCAN": -3.818, "LDA": -4.574, "PBE0": -3.614, "ωB97M-V": -3.55, "Hartree–Fock": -1.877, "MP2": -3.658, "CCSD(T)": -3.437, "ZBL": 3.838, "Kr–C": 3.251, "Molière": 3.892}], "closest_approach": {"about": "The turning point of a head-on collision with that energy in the centre-of-mass frame, by interpolating each method's energies.", "values": [{"energy_eV": 1, "distance_Å": {"r²SCAN": 1.577, "LDA": 1.545, "PBE0": 1.587, "ωB97M-V": 1.589, "Hartree–Fock": 1.667, "MP2": 1.579, "CCSD(T)": 1.595, "ZBL": 2.542, "Kr–C": 2.376, "Molière": 2.407}, "formulas'_errors_in_%_of_r²SCAN's_distance": {"ZBL": 61.2, "Kr–C": 50.7, "Molière": 52.7}, "of_the_methods_but_Hartree–Fock": {"spread_in_%_of_r²SCAN's_distance": 3.2, "against_ZBL": "all stop the atoms closer together"}}, {"energy_eV": 3, "distance_Å": {"r²SCAN": 1.518, "LDA": 1.492, "PBE0": 1.527, "ωB97M-V": 1.528, "Hartree–Fock": 1.588, "MP2": 1.52, "CCSD(T)": 1.533, "ZBL": 2.094, "Kr–C": 2.025, "Molière": 2.077}, "formulas'_errors_in_%_of_r²SCAN's_distance": {"ZBL": 37.9, "Kr–C": 33.4, "Molière": 36.8}, "of_the_methods_but_Hartree–Fock": {"spread_in_%_of_r²SCAN's_distance": 2.7, "against_ZBL": "all stop the atoms closer together"}}, {"energy_eV": 10, "distance_Å": {"r²SCAN": 1.384, "LDA": 1.366, "PBE0": 1.389, "ωB97M-V": 1.39, "Hartree–Fock": 1.426, "MP2": 1.385, "CCSD(T)": 1.393, "ZBL": 1.66, "Kr–C": 1.653, "Molière": 1.724}, "formulas'_errors_in_%_of_r²SCAN's_distance": {"ZBL": 19.9, "Kr–C": 19.5, "Molière": 24.6}, "of_the_methods_but_Hartree–Fock": {"spread_in_%_of_r²SCAN's_distance": 1.9, "against_ZBL": "all stop the atoms closer together"}}, {"energy_eV": 30, "distance_Å": {"r²SCAN": 1.188, "LDA": 1.178, "PBE0": 1.191, "ωB97M-V": 1.192, "Hartree–Fock": 1.21, "MP2": 1.188, "CCSD(T)": 1.193, "ZBL": 1.315, "Kr–C": 1.33, "Molière": 1.413}, "formulas'_errors_in_%_of_r²SCAN's_distance": {"ZBL": 10.6, "Kr–C": 11.9, "Molière": 18.9}, "of_the_methods_but_Hartree–Fock": {"spread_in_%_of_r²SCAN's_distance": 1.3, "against_ZBL": "all stop the atoms closer together"}}, {"energy_eV": 100, "distance_Å": {"r²SCAN": 0.921, "LDA": 0.916, "PBE0": 0.922, "ωB97M-V": 0.923, "Hartree–Fock": 0.928, "MP2": 0.921, "CCSD(T)": 0.922, "ZBL": 0.986, "Kr–C": 1.004, "Molière": 1.087}, "formulas'_errors_in_%_of_r²SCAN's_distance": {"ZBL": 7.1, "Kr–C": 9.0, "Molière": 18.0}, "of_the_methods_but_Hartree–Fock": {"spread_in_%_of_r²SCAN's_distance": 0.7, "against_ZBL": "all stop the atoms closer together"}}, {"energy_eV": 300, "distance_Å": {"r²SCAN": 0.701, "LDA": 0.699, "PBE0": 0.701, "ωB97M-V": 0.701, "Hartree–Fock": 0.703, "MP2": 0.701, "CCSD(T)": 0.701, "ZBL": 0.729, "Kr–C": 0.743, "Molière": 0.809}, "formulas'_errors_in_%_of_r²SCAN's_distance": {"ZBL": 3.9, "Kr–C": 6.0, "Molière": 15.4}, "of_the_methods_but_Hartree–Fock": {"spread_in_%_of_r²SCAN's_distance": 0.4, "against_ZBL": "all stop the atoms closer together"}}, {"energy_eV": 1000, "distance_Å": {"r²SCAN": 0.495, "LDA": 0.4939, "PBE0": 0.4949, "ωB97M-V": 0.4952, "Hartree–Fock": 0.4958, "MP2": 0.4952, "CCSD(T)": 0.4953, "ZBL": 0.4953, "Kr–C": 0.506, "Molière": 0.538}, "formulas'_errors_in_%_of_r²SCAN's_distance": {"ZBL": 0.1, "Kr–C": 2.2, "Molière": 8.6}, "of_the_methods_but_Hartree–Fock": {"spread_in_%_of_r²SCAN's_distance": 0.3, "against_ZBL": "all stop the atoms closer together"}}, {"energy_eV": 3000, "distance_Å": {"r²SCAN": 0.3283, "LDA": 0.3278, "PBE0": 0.3282, "ωB97M-V": 0.3284, "Hartree–Fock": 0.3285, "MP2": 0.3284, "CCSD(T)": 0.3284, "ZBL": 0.3285, "Kr–C": 0.3338, "Molière": 0.3392}, "formulas'_errors_in_%_of_r²SCAN's_distance": {"ZBL": 0.1, "Kr–C": 1.7, "Molière": 3.3}, "of_the_methods_but_Hartree–Fock": {"spread_in_%_of_r²SCAN's_distance": 0.2, "against_ZBL": "all stop the atoms closer together"}}]}, "momentum_transfer_cross_section": {"about": "The classical scattering integral of 1 − cos θ over the impact area, at that energy in the centre-of-mass frame, by our own quadrature. A calculated curve counts only where it's positive, so the pair's attraction is left out. The nuclear stopping is the energy that the moving atom loses to one at rest, integrated over the impact area, and so is that area times half its loss in a head-on collision. It's for the elements' mean masses, and leaves out electronic stopping.", "values": [{"energy_eV": 100, "area_Å²": {"r²SCAN": 3.2, "LDA": 3.16, "PBE0": 3.21, "ωB97M-V": 3.22, "Hartree–Fock": 3.26, "MP2": 3.2, "CCSD(T)": 3.21, "ZBL": 3.66, "Kr–C": 3.79, "Molière": 4.39}, "formulas'_errors_in_%_of_r²SCAN's_area": {"ZBL": 14.2, "Kr–C": 18.3, "Molière": 37.0}, "nuclear_stopping": {"S on Ga": {"energy_in_the_laboratory_eV": 146, "eV_Å²": {"r²SCAN": 202.0, "ZBL": 230.0}}, "Ga on S": {"energy_in_the_laboratory_eV": 317, "eV_Å²": {"r²SCAN": 439.0, "ZBL": 501.0}}}}, {"energy_eV": 300, "area_Å²": {"r²SCAN": 1.88, "LDA": 1.86, "PBE0": 1.88, "ωB97M-V": 1.88, "Hartree–Fock": 1.89, "MP2": 1.88, "CCSD(T)": 1.88, "ZBL": 2.07, "Kr–C": 2.15, "Molière": 2.55}, "formulas'_errors_in_%_of_r²SCAN's_area": {"ZBL": 10.1, "Kr–C": 14.5, "Molière": 35.8}, "nuclear_stopping": {"S on Ga": {"energy_in_the_laboratory_eV": 438, "eV_Å²": {"r²SCAN": 355.0, "ZBL": 391.0}}, "Ga on S": {"energy_in_the_laboratory_eV": 952, "eV_Å²": {"r²SCAN": 771.0, "ZBL": 849.0}}}}, {"energy_eV": 1000, "area_Å²": {"r²SCAN": 0.981, "LDA": 0.976, "PBE0": 0.981, "ωB97M-V": 0.982, "Hartree–Fock": 0.983, "MP2": 0.981, "CCSD(T)": 0.981, "ZBL": 1.0, "Kr–C": 1.04, "Molière": 1.22}, "formulas'_errors_in_%_of_r²SCAN's_area": {"ZBL": 2.1, "Kr–C": 6.5, "Molière": 23.9}, "nuclear_stopping": {"S on Ga": {"energy_in_the_laboratory_eV": 1460, "eV_Å²": {"r²SCAN": 618.0, "ZBL": 631.0}}, "Ga on S": {"energy_in_the_laboratory_eV": 3175, "eV_Å²": {"r²SCAN": 1340.0, "ZBL": 1370.0}}}}, {"energy_eV": 3000, "area_Å²": {"r²SCAN": 0.464, "LDA": 0.462, "PBE0": 0.463, "ωB97M-V": 0.464, "Hartree–Fock": 0.464, "MP2": 0.464, "CCSD(T)": 0.464, "ZBL": 0.465, "Kr–C": 0.484, "Molière": 0.524}, "formulas'_errors_in_%_of_r²SCAN's_area": {"ZBL": 0.4, "Kr–C": 4.3, "Molière": 13.1}, "nuclear_stopping": {"S on Ga": {"energy_in_the_laboratory_eV": 4379, "eV_Å²": {"r²SCAN": 876.0, "ZBL": 880.0}}, "Ga on S": {"energy_in_the_laboratory_eV": 9524, "eV_Å²": {"r²SCAN": 1910.0, "ZBL": 1910.0}}}}]}, "electronic_states": {"about": "In r²SCAN. The screening is the energy as a share of the bare nuclei's repulsion. The spin is the excess of electrons with one spin over those with the other, or 2S. Where S² is well over S(S + 1), the determinant mixes several spin states, and its spin needn't be the true ground state's. Other methods' spins are given where their lowest configuration's differs. A dipole is positive if the second atom's end is. The next configuration's energy is over the lowest's, and is given only where one that was run lies within 1 eV. It has to differ in its numbers of σ, π, δ or φ electrons, or of doubly filled orbitals.", "values": [{"distance_Å": 0.2, "screening": 0.262, "electrons": "21 σ, 20 π, 6 δ", "spin": 3, "S²": 3.76, "highest_filled_level_eV": -4.61, "dipole_D": 0.16, "starts_tried": 17}, {"distance_Å": 0.25, "screening": 0.204, "electrons": "21 σ, 22 π, 4 δ", "spin": 3, "S²": 3.76, "highest_filled_level_eV": -3.93, "dipole_D": -0.19, "starts_tried": 15}, {"distance_Å": 0.3, "screening": 0.159, "electrons": "20 σ, 23 π, 4 δ", "spin": 1, "S²": 0.76, "highest_filled_level_eV": -2.87, "dipole_D": -5.08, "spin_in_other_methods": {"Hartree–Fock": 3}, "next_configuration_eV": 0.48, "starts_tried": 18}, {"distance_Å": 0.35, "screening": 0.124, "electrons": "21 σ, 22 π, 4 δ", "spin": 3, "S²": 3.75, "highest_filled_level_eV": -3.08, "dipole_D": -1.06, "spin_in_other_methods": {"LDA": 1}, "next_configuration_eV": 0.17, "starts_tried": 17}, {"distance_Å": 0.4, "screening": 0.0998, "electrons": "21 σ, 22 π, 4 δ", "spin": 3, "S²": 3.75, "highest_filled_level_eV": -3.63, "dipole_D": -2.81, "starts_tried": 15}, {"distance_Å": 0.45, "screening": 0.0818, "electrons": "22 σ, 21 π, 4 δ", "spin": 1, "S²": 0.77, "highest_filled_level_eV": -3.2, "dipole_D": -1.61, "next_configuration_eV": 0.43, "starts_tried": 14}, {"distance_Å": 0.5, "screening": 0.068, "electrons": "22 σ, 21 π, 4 δ", "spin": 1, "S²": 0.76, "highest_filled_level_eV": -2.21, "dipole_D": -2.01, "starts_tried": 8}, {"distance_Å": 0.6, "screening": 0.0453, "electrons": "22 σ, 21 π, 4 δ", "spin": 1, "S²": 0.75, "highest_filled_level_eV": -1.37, "dipole_D": -3.08, "next_configuration_eV": 0.34, "starts_tried": 9}, {"distance_Å": 0.7, "screening": 0.0296, "electrons": "23 σ, 20 π, 4 δ", "spin": 1, "S²": 0.75, "highest_filled_level_eV": -2.41, "dipole_D": 0.29, "starts_tried": 6}, {"distance_Å": 0.8, "screening": 0.0199, "electrons": "23 σ, 20 π, 4 δ", "spin": 1, "S²": 0.75, "highest_filled_level_eV": -3.09, "dipole_D": -0.1, "starts_tried": 6}, {"distance_Å": 0.9, "screening": 0.0139, "electrons": "23 σ, 20 π, 4 δ", "spin": 1, "S²": 0.75, "highest_filled_level_eV": -3.56, "dipole_D": -0.19, "starts_tried": 6}, {"distance_Å": 1.0, "screening": 0.00985, "electrons": "23 σ, 20 π, 4 δ", "spin": 1, "S²": 0.75, "highest_filled_level_eV": -3.94, "dipole_D": -0.15, "starts_tried": 6}, {"distance_Å": 1.1, "screening": 0.00696, "electrons": "23 σ, 20 π, 4 δ", "spin": 1, "S²": 0.75, "highest_filled_level_eV": -4.34, "dipole_D": 0.02, "starts_tried": 6}, {"distance_Å": 1.2, "screening": 0.00476, "electrons": "23 σ, 20 π, 4 δ", "spin": 1, "S²": 0.75, "highest_filled_level_eV": -4.77, "dipole_D": 0.28, "starts_tried": 5}, {"distance_Å": 1.3, "screening": 0.00305, "electrons": "23 σ, 20 π, 4 δ", "spin": 1, "S²": 0.75, "highest_filled_level_eV": -5.2, "dipole_D": 0.6, "starts_tried": 5}, {"distance_Å": 1.4, "screening": 0.00175, "electrons": "23 σ, 20 π, 4 δ", "spin": 1, "S²": 0.75, "highest_filled_level_eV": -5.58, "dipole_D": 0.94, "starts_tried": 5}, {"distance_Å": 1.5, "screening": 0.000785, "electrons": "23 σ, 20 π, 4 δ", "spin": 1, "S²": 0.75, "highest_filled_level_eV": -5.91, "dipole_D": 1.31, "starts_tried": 6}, {"distance_Å": 1.6, "screening": 8.24e-05, "electrons": "23 σ, 20 π, 4 δ", "spin": 1, "S²": 0.76, "highest_filled_level_eV": -6.18, "dipole_D": 1.67, "starts_tried": 6}, {"distance_Å": 1.8, "screening": -0.00074, "electrons": "23 σ, 20 π, 4 δ", "spin": 1, "S²": 0.76, "highest_filled_level_eV": -6.59, "dipole_D": 2.37, "starts_tried": 6}, {"distance_Å": 2.0, "screening": -0.00107, "electrons": "23 σ, 20 π, 4 δ", "spin": 1, "S²": 0.76, "highest_filled_level_eV": -6.51, "dipole_D": 3.0, "next_configuration_eV": 0.99, "starts_tried": 6}]}, "convergence_with_the_basis": [{"distance_Å": 0.35, "r²SCAN_eV": {"double_zeta": 2566.1, "triple_zeta": 2539.0, "quadruple_zeta": 2536.5}, "triple_over_quadruple_in_%": 0.1}, {"distance_Å": 0.7, "r²SCAN_eV": {"double_zeta": 304.4, "triple_zeta": 301.5, "quadruple_zeta": 301.3}, "triple_over_quadruple_in_%": 0.1}, {"distance_Å": 1.2, "r²SCAN_eV": {"double_zeta": 28.7, "triple_zeta": 28.31, "quadruple_zeta": 28.19}, "triple_over_quadruple_in_%": 0.4}, {"distance_Å": 1.5, "r²SCAN_eV": {"double_zeta": 3.856, "triple_zeta": 3.736, "quadruple_zeta": 3.709}, "triple_over_quadruple_in_%": 0.7}], "against_VASP": {"about": "How close VASP's PAW files can come. These are other runs than those above: r²SCAN without spin and with Fermi smearing of 0.3 eV, for the pair and its atoms, so that both codes treat spin and occupations alike. The values are free energies. VASP had its PBE-made files, a cubic box of 11 Å and the stated cutoff. Its error is against PySCF with all electrons, and includes those of its frozen cores, its overlapping spheres, its cutoff and its box, and that of PySCF's basis. The box's reached 3.5% in tests with Cs, at 3 eV. VASP's error is given as a percentage only where the all-electron repulsion is over 3 eV. A null is a run that didn't converge or finish, as VASP's may not where its spheres overlap far.", "values": [{"distance_Å": 0.8, "all_electrons_eV": 177.5, "VASP_eV": {"S and Ga at 400 eV": 139.3, "S and Ga_d at 400 eV": 175.9, "S_h and Ga_sv_GW at 900 eV": 133.7}, "error_in_%": {"S and Ga at 400 eV": -21.5, "S and Ga_d at 400 eV": -0.9, "S_h and Ga_sv_GW at 900 eV": -24.6}}, {"distance_Å": 0.9, "all_electrons_eV": 109.9, "VASP_eV": {"S and Ga at 400 eV": 103.1, "S and Ga_d at 400 eV": 114.4, "S_h and Ga_sv_GW at 900 eV": 90.36}, "error_in_%": {"S and Ga at 400 eV": -6.2, "S and Ga_d at 400 eV": 4.1, "S_h and Ga_sv_GW at 900 eV": -17.8}}, {"distance_Å": 1.0, "all_electrons_eV": 70.24, "VASP_eV": {"S and Ga at 400 eV": 74.49, "S and Ga_d at 400 eV": 74.89, "S_h and Ga_sv_GW at 900 eV": 63.08}, "error_in_%": {"S and Ga at 400 eV": 6.1, "S and Ga_d at 400 eV": 6.6, "S_h and Ga_sv_GW at 900 eV": -10.2}}, {"distance_Å": 1.1, "all_electrons_eV": 45.06, "VASP_eV": {"S and Ga at 400 eV": 51.84, "S and Ga_d at 400 eV": 48.47, "S_h and Ga_sv_GW at 900 eV": 43.22}, "error_in_%": {"S and Ga at 400 eV": 15.0, "S and Ga_d at 400 eV": 7.6, "S_h and Ga_sv_GW at 900 eV": -4.1}}, {"distance_Å": 1.2, "all_electrons_eV": 28.22, "VASP_eV": {"S and Ga at 400 eV": 34.26, "S and Ga_d at 400 eV": 30.29, "S_h and Ga_sv_GW at 900 eV": 27.99}, "error_in_%": {"S and Ga at 400 eV": 21.4, "S and Ga_d at 400 eV": 7.3, "S_h and Ga_sv_GW at 900 eV": -0.8}}, {"distance_Å": 1.3, "all_electrons_eV": 16.72, "VASP_eV": {"S and Ga at 400 eV": 21.08, "S and Ga_d at 400 eV": 17.8, "S_h and Ga_sv_GW at 900 eV": 16.71}, "error_in_%": {"S and Ga at 400 eV": 26.1, "S and Ga_d at 400 eV": 6.4, "S_h and Ga_sv_GW at 900 eV": 0.0}}, {"distance_Å": 1.4, "all_electrons_eV": 8.906, "VASP_eV": {"S and Ga at 400 eV": 11.66, "S and Ga_d at 400 eV": 9.391, "S_h and Ga_sv_GW at 900 eV": 8.845}, "error_in_%": {"S and Ga at 400 eV": 30.9, "S and Ga_d at 400 eV": 5.4, "S_h and Ga_sv_GW at 900 eV": -0.7}}, {"distance_Å": 1.5, "all_electrons_eV": 3.7, "VASP_eV": {"S and Ga at 400 eV": 5.273, "S and Ga_d at 400 eV": 3.886, "S_h and Ga_sv_GW at 900 eV": 3.625}, "error_in_%": {"S and Ga at 400 eV": 42.5, "S and Ga_d at 400 eV": 5.0, "S_h and Ga_sv_GW at 900 eV": -2.0}}, {"distance_Å": 1.6, "all_electrons_eV": 0.328, "VASP_eV": {"S and Ga at 400 eV": 1.161, "S and Ga_d at 400 eV": 0.374, "S_h and Ga_sv_GW at 900 eV": 0.273}}, {"distance_Å": 1.8, "all_electrons_eV": -3.019, "VASP_eV": {"S and Ga at 400 eV": -2.81, "S and Ga_d at 400 eV": -3.037, "S_h and Ga_sv_GW at 900 eV": -3.041}}, {"distance_Å": 2.0, "all_electrons_eV": -4.028, "VASP_eV": {"S and Ga at 400 eV": -3.982, "S and Ga_d at 400 eV": -4.036, "S_h and Ga_sv_GW at 900 eV": -4.034}}]}, "run_times": ["a free atom's levels in PySCF, in r²SCAN and then Hartree–Fock, to choose its frozen core, 2 runs (1 atoms): 3 s each on 16 vCPUs (AMD EPYC).", "all-electron runs of a free atom in PySCF: a search of its configurations in r²SCAN, and then LDA, PBE0, ωB97M-V, Hartree–Fock, MP2 and CCSD(T), 2 runs (1 atoms): 11 to 21 s each on 16 vCPUs (AMD EPYC).", "all-electron runs of the pair at each distance in PySCF: a search of its configurations in r²SCAN, and then LDA, PBE0, ωB97M-V, Hartree–Fock, MP2 and CCSD(T) (2 atoms): 1,869 s on 32 vCPUs (AMD EPYC).", "a search of the pair's configurations, in all-electron Hartree–Fock in PySCF (2 atoms): 115 s on 16 vCPUs (AMD EPYC).", "all-electron r²SCAN single points without spin in PySCF, of the pair and its atoms (2 atoms): 53 s on 16 vCPUs (AMD EPYC)."]}